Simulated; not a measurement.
{"material": "amorphous SiO₂/largely crystalline HfO₂ with an oxide layer of 75% Al and 25% Sc", "family": "dipole layers between amorphous silica and largely crystalline hafnia", "design": {"dopant": "Sc", "codopant": "Al", "share": 75}, "added_cations_1e14_per_cm2": {"Al": 5.44, "Sc": 1.81}, "method": "Learned potentials made this structure. NEP89 quenched the two films, and PET-MAD relaxed them, and then, with every mass set to 25 u, melted the middle of the stack at 5000 K, held it at 3200 K for 4.5 ps, cooled it to 1400 K in 9 ps and then to 100 K, and relaxed it. r²SCAN at 500 eV (PAW, Γ point, dipole correction) then relaxed it for up to 12 steps, towards 0.12 eV/Å. Atoms tagged 0 stayed where the potentials put them, and those tagged 2 moved as one body. The undoped stacks' and crystalline oxides' values were calculated beforehand in the DFT code, with the same PAW files. A threshold shift is the vacuum step of a blank, which is the same stack with a layer of HfO₂, less this stack's.", "check_against_measurements": "This method missed its check: for six elements, differences between mean shifts were 0.32 V off, where 0.25 was allowed and predicting no change gives 0.44. That supports a large change's direction, and not its size. The other quantities are unchecked. Measured with Al alone, in other stacks: +40 mV for each 10¹⁴/cm² (Suarez-Segovia et al., IEEE Electron Device Letters), and +0.12 V for 0.56 nm of its oxide (Zheng et al., IEEE Transactions on Electron Devices, 2022). Measured with Sc alone, in other stacks: −0.05 V for a whole film of its oxide, with fixed charge taken out (Adachi et al., ECS Transactions 11(4), 157, 2007).", "limits": "There is no silicon channel, gate metal or fixed charge, and the layer was put at the interface by hand. The potentials have no explicit long-range electrostatics. PET-MAD's energies favour large dipoles more than r²SCAN's do, so it probably exaggerates differences between layers. The slab's free faces can set its gap. The melt's height is fixed by an assumed volume for each oxide, which the added thickness mostly repeats.", "note": "This is one small glass. Its step scatters from glass to glass by 0.6 to 1.2 V, depending on the layer, so only the mean of many is a prediction. A state's shares are as the DFT code divides it among the atoms, and another division would give other shares.", "zero_of_the_shifts": "The blank only adds HfO₂ to HfO₂, which should shift nothing, yet its vacuum step lies 0.26 ± 0.05 V from that of the stack with no layer, for an unknown cause. So the zero of these shifts is unsure by about that much, and those from the blank were mostly more negative than the measured ones.", "threshold_shift_of_all_cells_V": {"mean": 0.098, "standard_error": 0.076, "cells": 128, "mean_from_the_stack_with_no_layer": 0.363}, "r2SCAN": {"vacuum_step_hafnia_less_silica_eV": -1.397, "slab_gap_eV": 3.915, "highest_filled_state_shares": {"O": 0.95, "Si": 0.0, "Hf": 0.02, "Al": 0.02, "Sc": 0.01}, "lowest_empty_state_shares": {"O": 0.39, "Si": 0.0, "Hf": 0.61, "Al": 0.0, "Sc": 0.0}, "threshold_shift_V": 0.849, "largest_force_left_eV_per_angstrom": 0.113, "dopants": {"Al": {"effective_coordination_number": 4.02, "oxygen_bond_angstrom": 1.784, "share_of_its_oxygens_on_Si": 0.43, "share_of_its_oxygens_on_Hf": 0.52}, "Sc": {"effective_coordination_number": 4.54, "oxygen_bond_angstrom": 2.042, "share_of_its_oxygens_on_Si": 0.55, "share_of_its_oxygens_on_Hf": 0.36}}, "Si_O_Si_bridges": 42, "oxygens_on_one_Si": 12, "O_O_bonds": 0}, "structure_from_the_learned_potentials": {"cell_angstrom": [10.5, 10.5, 28.0], "elements": "O O Si Si O O O O O Si O O O Si Si Si O O Si O Si O O Si O Si O Si O O O O O O O Si Si O Si O Si Si Si O O O Si Si O Si O O O O Si O O Si O O O O O O Si O O O O O Si O Hf O O O O Hf Hf Hf O O O O O Hf O Hf O Hf O O O O Hf Hf O O Hf O O O Hf Hf Hf O O O O Hf O O Hf O O Hf Hf O O O O O O O O Hf O Hf O O O O Hf O O O Hf Hf O Hf O O Hf O O O O O O O Al O Al O Al O Sc O Al O Al Al O Sc", "tags": "01011100010100111110101100111011011000000010000101000001101110110101001122121222111121212111222212121112122211222112112212211112111212212221121211111111111111111111", "positions_angstrom": [[4.548, 9.423, 6.078], [9.853, 3.457, 9.159], [1.286, 8.733, 8.687], [0.61, 2.494, 9.57], [3.806, 1.765, 13.143], [3.417, 1.091, 10.491], [8.358, 1.677, 8.248], [8.595, 7.397, 7.542], [8.01, 4.345, 7.354], [4.358, 6.374, 10.07], [7.079, 8.586, 5.589], [0.195, 1.437, 10.731], [4.397, 6.359, 8.465], [4.321, 5.8, 6.969], [5.269, 8.646, 11.702], [3.47, 0.652, 12.072], [8.97, 8.571, 10.042], [7.13, 3.228, 10.658], [9.46, 5.394, 11.48], [0.946, 1.65, 8.23], [9.355, 7.326, 9.064], [2.76, 8.645, 8.0], [5.842, 1.232, 9.421], [6.046, 4.406, 14.381], [8.089, 6.135, 5.362], [7.242, 4.876, 6.009], [6.668, 8.814, 10.948], [4.405, 1.958, 9.569], [4.583, 10.005, 12.186], [6.336, 0.711, 5.106], [4.308, 7.872, 10.652], [2.968, 5.724, 10.572], [6.229, 2.314, 7.146], [5.418, 7.758, 13.084], [2.594, 4.198, 12.714], [0.662, 1.818, 6.62], [0.393, 9.435, 6.012], [3.767, 2.085, 8.08], [6.037, 2.273, 5.548], [2.039, 2.406, 6.044], [8.977, 3.139, 7.817], [6.831, 1.205, 8.146], [0.768, 10.462, 11.266], [0.237, 0.528, 5.714], [6.647, 10.227, 7.525], [4.456, 2.57, 5.407], [3.451, 2.866, 6.663], [8.192, 9.43, 11.254], [1.895, 8.942, 5.571], [2.004, 4.674, 11.279], [9.952, 2.892, 6.535], [6.951, 3.549, 5.037], [3.434, 4.455, 6.945], [9.718, 8.455, 5.419], [8.378, 7.651, 5.954], [4.582, 3.348, 10.4], [1.696, 3.499, 10.206], [3.227, 8.516, 6.426], [10.033, 9.863, 12.085], [0.615, 5.458, 11.779], [1.965, 0.116, 12.321], [3.613, 6.975, 6.098], [7.549, 3.942, 14.862], [5.682, 5.611, 10.645], [6.135, 9.835, 6.028], [9.1, 5.968, 9.988], [0.512, 7.299, 8.864], [9.194, 3.8, 11.917], [0.296, 9.447, 7.626], [5.799, 5.492, 6.402], [5.863, 4.063, 11.124], [1.311, 9.561, 10.049], [1.49, 0.149, 21.434], [5.324, 8.903, 20.954], [9.272, 6.007, 17.442], [0.121, 0.153, 22.906], [0.88, 7.157, 19.365], [9.326, 1.898, 22.534], [1.489, 7.149, 21.432], [9.326, 8.897, 22.536], [6.717, 5.247, 17.344], [6.896, 1.85, 17.41], [4.185, 0.339, 18.445], [8.243, 10.367, 15.607], [5.37, 7.152, 22.913], [7.447, 7.193, 17.441], [8.181, 0.148, 22.962], [5.297, 5.188, 18.8], [2.601, 1.899, 21.15], [0.139, 5.344, 18.822], [4.176, 3.347, 18.507], [10.358, 3.743, 14.508], [0.122, 7.152, 22.907], [8.181, 3.649, 22.961], [4.074, 8.897, 22.538], [6.738, 7.149, 21.439], [8.428, 1.857, 13.176], [0.074, 5.405, 20.949], [9.212, 0.163, 13.928], [7.849, 1.899, 21.15], [9.579, 2.573, 16.769], [8.739, 8.516, 18.243], [7.987, 3.572, 17.462], [1.489, 3.649, 21.433], [4.95, 9.065, 18.822], [8.181, 7.148, 22.963], [5.37, 0.151, 22.911], [7.85, 5.4, 21.15], [6.314, 8.904, 17.297], [5.412, 1.784, 18.866], [7.852, 8.898, 21.15], [5.37, 3.651, 22.913], [4.073, 5.398, 22.539], [1.339, 5.381, 17.135], [1.437, 3.739, 19.212], [4.074, 1.898, 22.54], [7.773, 10.394, 17.483], [6.227, 7.068, 19.208], [0.075, 8.903, 20.95], [5.323, 5.404, 20.955], [3.367, 8.038, 18.426], [0.121, 3.65, 22.905], [2.929, 3.65, 22.961], [8.291, 7.506, 15.602], [1.481, 2.122, 17.201], [0.155, 1.955, 18.696], [6.604, 3.631, 19.304], [6.739, 0.148, 21.439], [6.611, 0.095, 19.349], [9.317, 3.694, 18.977], [8.043, 9.085, 12.943], [2.929, 0.148, 22.961], [2.69, 7.207, 16.749], [0.074, 1.904, 20.948], [2.603, 8.899, 21.146], [1.257, 0.174, 19.326], [9.326, 5.399, 22.535], [6.738, 3.649, 21.439], [5.323, 1.904, 20.955], [2.632, 3.832, 17.288], [0.722, 8.205, 16.95], [2.928, 7.149, 22.96], [0.178, 9.044, 18.773], [2.601, 5.399, 21.148], [4.064, 8.158, 15.749], [8.064, 0.509, 10.904], [9.459, 0.359, 18.441], [3.023, 6.116, 14.752], [8.597, 6.138, 12.618], [3.852, 5.603, 17.483], [3.456, 3.201, 13.978], [5.968, 6.015, 14.68], [4.491, 7.057, 14.475], [0.278, 6.712, 14.696], [0.528, 2.424, 15.596], [4.805, 3.637, 15.038], [1.291, 5.213, 14.18], [0.282, 0.955, 14.695], [8.855, 3.51, 13.723], [5.864, 4.124, 12.764], [9.997, 7.131, 16.13], [8.312, 2.161, 11.371], [2.214, 3.387, 15.258], [7.51, 7.32, 13.724]]}, "structure_after_r2SCAN": {"cell_angstrom": [10.5, 10.5, 28.0], "elements": "O O Si Si O O O O O Si O O O Si Si Si O O Si O Si O O Si O Si O Si O O O O O O O Si Si O Si O Si Si Si O O O Si Si O Si O O O O Si O O Si O O O O O O Si O O O O O Si O Hf O O O O Hf Hf Hf O O O O O Hf O Hf O Hf O O O O Hf Hf O O Hf O O O Hf Hf Hf O O O O Hf O O Hf O O Hf Hf O O O O O O O O Hf O Hf O O O O Hf O O O Hf Hf O Hf O O Hf O O O O O O O Al O Al O Al O Sc O Al O Al Al O Sc", "tags": "01011100010100111110101100111011011000000010000101000001101110110101001122121222111121212111222212121112122211222112112212211112111212212221121211111111111111111111", "positions_angstrom": [[4.548, 9.423, 6.078], [9.839, 3.41, 9.179], [1.286, 8.733, 8.687], [0.651, 2.494, 9.57], [3.878, 1.849, 13.097], [3.422, 1.186, 10.49], [8.358, 1.677, 8.248], [8.595, 7.397, 7.542], [8.01, 4.345, 7.354], [4.304, 6.496, 10.044], [7.079, 8.586, 5.589], [0.444, 1.459, 10.786], [4.397, 6.359, 8.465], [4.321, 5.8, 6.969], [5.289, 8.781, 11.511], [3.575, 0.713, 12.048], [9.001, 8.622, 9.948], [7.106, 3.384, 10.524], [9.441, 5.374, 11.359], [0.946, 1.65, 8.23], [9.363, 7.339, 9.017], [2.76, 8.645, 8.0], [5.856, 1.273, 9.437], [6.015, 4.501, 14.282], [8.089, 6.135, 5.362], [7.242, 4.876, 6.009], [6.621, 8.922, 10.626], [4.416, 2.017, 9.552], [4.809, 10.192, 12.074], [6.336, 0.711, 5.106], [4.243, 8.026, 10.539], [2.894, 5.887, 10.508], [6.229, 2.314, 7.146], [5.448, 7.853, 12.856], [2.604, 4.256, 12.534], [0.662, 1.818, 6.62], [0.393, 9.435, 6.012], [3.767, 2.085, 8.08], [6.037, 2.273, 5.548], [2.039, 2.406, 6.044], [8.977, 3.139, 7.817], [6.831, 1.205, 8.146], [0.928, 10.452, 11.296], [0.237, 0.528, 5.714], [6.647, 10.227, 7.525], [4.456, 2.57, 5.407], [3.451, 2.866, 6.663], [8.114, 9.488, 11.025], [1.895, 8.942, 5.571], [1.983, 4.75, 11.132], [9.952, 2.892, 6.535], [6.951, 3.549, 5.037], [3.434, 4.455, 6.945], [9.718, 8.455, 5.419], [8.378, 7.651, 5.954], [4.573, 3.453, 10.306], [1.724, 3.602, 10.032], [3.227, 8.516, 6.426], [10.196, 9.849, 12.086], [0.58, 5.485, 11.641], [2.17, -0.015, 12.322], [3.613, 6.975, 6.098], [7.514, 4.018, 14.777], [5.607, 5.749, 10.688], [6.135, 9.835, 6.028], [9.046, 5.987, 9.903], [0.512, 7.299, 8.864], [9.219, 3.777, 11.761], [0.296, 9.447, 7.626], [5.799, 5.492, 6.402], [5.832, 4.177, 11.045], [1.378, 9.56, 10.035], [1.469, 0.256, 21.059], [5.304, 9.01, 20.58], [9.276, 6.147, 17.084], [0.1, 0.26, 22.532], [0.882, 7.26, 18.991], [9.306, 2.006, 22.159], [1.468, 7.256, 21.058], [9.306, 9.004, 22.162], [6.698, 5.358, 17.015], [6.867, 1.927, 17.036], [4.171, 0.438, 18.075], [8.396, 10.331, 15.35], [5.349, 7.259, 22.538], [7.447, 7.3, 17.117], [8.161, 0.256, 22.587], [5.286, 5.291, 18.449], [2.581, 2.006, 20.775], [0.125, 5.46, 18.44], [4.174, 3.457, 18.17], [10.292, 3.92, 14.34], [0.101, 7.259, 22.532], [8.161, 3.756, 22.586], [4.053, 9.004, 22.163], [6.717, 7.256, 21.064], [8.264, 1.978, 13.06], [0.054, 5.512, 20.575], [9.209, 0.279, 13.637], [7.829, 2.006, 20.776], [9.522, 2.564, 16.462], [8.733, 8.618, 17.915], [7.947, 3.655, 17.103], [1.468, 3.756, 21.058], [4.943, 9.169, 18.441], [8.16, 7.255, 22.589], [5.349, 0.258, 22.536], [7.83, 5.507, 20.775], [6.322, 9.008, 16.931], [5.39, 1.878, 18.485], [7.831, 9.005, 20.776], [5.349, 3.758, 22.538], [4.053, 5.505, 22.164], [1.311, 5.494, 16.737], [1.434, 3.866, 18.846], [4.054, 2.005, 22.165], [7.779, 10.497, 17.162], [6.212, 7.181, 18.856], [0.054, 9.01, 20.575], [5.303, 5.511, 20.581], [3.336, 8.169, 18.116], [0.1, 3.757, 22.53], [2.908, 3.757, 22.586], [8.278, 7.606, 15.278], [1.456, 2.223, 16.881], [0.114, 2.058, 18.347], [6.602, 3.716, 18.934], [6.718, 0.255, 21.064], [6.584, 0.198, 18.99], [9.313, 3.823, 18.599], [8.0, 9.145, 12.659], [2.909, 0.256, 22.587], [2.656, 7.341, 16.447], [0.054, 2.011, 20.573], [2.582, 9.006, 20.772], [1.253, 0.286, 18.956], [9.305, 5.506, 22.16], [6.717, 3.756, 21.064], [5.302, 2.011, 20.58], [2.621, 3.95, 16.983], [0.713, 8.349, 16.601], [2.908, 7.256, 22.585], [0.165, 9.163, 18.428], [2.581, 5.506, 20.774], [4.054, 8.287, 15.469], [8.186, 0.591, 10.799], [9.418, 0.452, 18.204], [3.044, 6.211, 14.48], [8.539, 6.029, 12.524], [3.795, 5.734, 17.214], [3.465, 3.324, 13.808], [5.958, 6.12, 14.468], [4.491, 7.167, 14.227], [0.283, 6.877, 14.354], [0.505, 2.544, 15.312], [4.752, 3.78, 14.956], [1.276, 5.333, 13.982], [0.269, 1.162, 14.3], [8.798, 3.611, 13.572], [5.854, 4.128, 12.684], [9.989, 7.289, 15.78], [8.22, 2.269, 11.263], [2.166, 3.5, 14.99], [7.488, 7.386, 13.47]]}, "run_times": ["melt and quench of 2 cells with the learned potential PET-MAD, 64 runs (164 atoms): 2,439 to 7,395 s each on 4 vCPUs (AMD EPYC, Intel Xeon).", "r²SCAN relaxation, 128 runs (164 atoms): 96 to 941 s each on 16 vCPUs (AMD EPYC, Intel Xeon).", "HSE06 single point, 4 runs (164 atoms): 360 to 808 s each on 16 vCPUs (AMD EPYC, Intel Xeon)."]}